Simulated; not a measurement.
{"formula": "Na2In2B2P4O16(OH)2", "space_group": "P2_1/c", "property": "electric field gradients and quadrupole couplings", "method": {"name": "r²SCAN", "program": "dft", "known_error": "In our tests on 74 crystals, 83 quadrupole couplings of various elements lay typically 10% from the measured ones, and within 25% four times in five, though small ones can be far off."}, "notes": ["The gradients are for atoms at rest. Vzz is the tensor's principal value of largest size. A coupling is the size of eQVzz/h, for the isotope's tabulated quadrupole moment Q (Stone, IAEA, INDC(NDS)-0833, 2021). A site's number counts its element's sites in the structure's order.", "Spin–orbit coupling is left out, which can move the gradients at and beside In. In our tests it moved some heavy elements' by next to nothing, and Bi's in Bi₂Se₃ by over half.", "Our tests had no ²H. Where water or a CH₃, NH₃ or NH₄ group turns, a measured coupling is an average, and can be far smaller.", "The remaining notes are on the crystal's structure and ground state.", "The gap in r²SCAN is typically 20 to 30% too narrow, by our tests."], "caution": "Some of these results are doubtful; see the notes after them.", "values": {"sites": {"Na": {"Vzz_1e21_V_per_m2": -0.69, "asymmetry": 0.47, "isotope": "23Na", "quadrupole_coupling_size_MHz": 1.73, "highest_NQR_line_MHz": 0.893}, "In": {"Vzz_1e21_V_per_m2": 2.85, "asymmetry": 0.8, "Vzz_axis": "at 60° to its shortest bond (to O)", "isotope": "115In", "quadrupole_coupling_size_MHz": 53.2, "highest_NQR_line_MHz": 8.38}, "H": {"Vzz_1e21_V_per_m2": 4.04, "asymmetry": 0.11, "isotope": "2H", "quadrupole_coupling_size_MHz": 0.279, "highest_NQR_line_MHz": 0.217}, "B": {"Vzz_1e21_V_per_m2": 0.34, "asymmetry": 0.41, "isotope": "11B", "quadrupole_coupling_size_MHz": 0.337, "highest_NQR_line_MHz": 0.173}, "P1": {"Vzz_1e21_V_per_m2": 2.28, "asymmetry": 0.25}, "P2": {"Vzz_1e21_V_per_m2": -3.36, "asymmetry": 0.7}, "O1": {"Vzz_1e21_V_per_m2": 9.96, "asymmetry": 0.34, "isotope": "17O", "quadrupole_coupling_size_MHz": 6.17, "highest_NQR_line_MHz": 1.81}, "O2": {"Vzz_1e21_V_per_m2": 9.63, "asymmetry": 0.51, "isotope": "17O", "quadrupole_coupling_size_MHz": 5.96, "highest_NQR_line_MHz": 1.71}, "O3": {"Vzz_1e21_V_per_m2": 11.8, "asymmetry": 0.42, "isotope": "17O", "quadrupole_coupling_size_MHz": 7.28, "highest_NQR_line_MHz": 2.11}, "O4": {"Vzz_1e21_V_per_m2": 11.4, "asymmetry": 0.46, "isotope": "17O", "quadrupole_coupling_size_MHz": 7.08, "highest_NQR_line_MHz": 2.05}, "O5": {"Vzz_1e21_V_per_m2": 9.66, "asymmetry": 0.29, "isotope": "17O", "quadrupole_coupling_size_MHz": 5.98, "highest_NQR_line_MHz": 1.77}, "O6": {"Vzz_1e21_V_per_m2": 12.1, "asymmetry": 0.38, "isotope": "17O", "quadrupole_coupling_size_MHz": 7.51, "highest_NQR_line_MHz": 2.19}, "O7": {"Vzz_1e21_V_per_m2": -13.3, "asymmetry": 0.83, "isotope": "17O", "quadrupole_coupling_size_MHz": 8.23, "highest_NQR_line_MHz": 2.24}, "O8": {"Vzz_1e21_V_per_m2": 9.55, "asymmetry": 0.46, "isotope": "17O", "quadrupole_coupling_size_MHz": 5.91, "highest_NQR_line_MHz": 1.71}, "O9": {"Vzz_1e21_V_per_m2": 8.57, "asymmetry": 0.6, "isotope": "17O", "quadrupole_coupling_size_MHz": 5.3, "highest_NQR_line_MHz": 1.5}}}, "structure": {"cell": {"a": 5.156, "b": 16.977, "c": 9.001, "beta": 121.87}, "sites": [["Na", "4e", 0.0162, 0.1685, 0.1583], ["In", "4e", 0.4883, 0.6594, 0.8096], ["H", "4e", 0.6297, 0.4914, 0.1559], ["B", "4e", 0.3534, 0.5237, 0.2435], ["P", "4e", 0.2451, 0.6684, 0.0875], ["P", "4e", 0.2604, 0.0901, 0.9239], ["O", "4e", 0.0164, 0.6392, 0.6271], ["O", "4e", 0.0489, 0.1991, 0.5724], ["O", "4e", 0.1581, 0.5873, 0.1318], ["O", "4e", 0.1638, 0.0197, 0.7923], ["O", "4e", 0.3593, 0.7201, 0.2492], ["O", "4e", 0.3616, 0.0558, 0.107], ["O", "4e", 0.4496, 0.0291, 0.6506], ["O", "4e", 0.5012, 0.658, 0.0497], ["O", "4e", 0.52, 0.1346, 0.9287]], "relaxed_in": "r²SCAN", "starting_structure": "a calculated one from the Materials Project"}, "ground_state": {"method": "r²SCAN", "program": "dft", "energy_above_hull_meV_per_atom": 0, "magnetic_order": "none"}, "notes_on_the_results": {"notes": ["By Löwdin's projections, In's p orbital along the axis of Vzz holds 0.36 electrons, and the two across it 0.37 each on average. These counts move charge from anions to cations, so they compare only between sites with like neighbours, and to about 0.03 electron. In our tests an imbalance of under 0.2 electron followed the gradient poorly.", "Where the asymmetry is near 1, Vzz's sign and axis say little."]}, "run_times": {"this_property": ["r²SCAN single point with electric field gradients (60 atoms, 64 k-points): 19 s on 16 vCPUs (AMD EPYC).", "r²SCAN single point (60 atoms, 64 k-points): 55 s on 16 vCPUs (Intel Xeon).", "Together these used 20 vCPU-minutes."]}}